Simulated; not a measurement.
{"formula": "LaRh2Al3", "space_group": "P6/mmm", "property": "plasma frequency and Fermi velocity", "method": {"name": "r²SCAN", "program": "The DFT code and BoltzTraP2 26.3.1", "known_error": "In our tests on 28 metals, its plasma frequencies missed the measured ones by 13% in the median and were mostly too high, most of all in the magnets Fe and FeSn, at 1.7 and 2.6 times the measured."}, "notes": ["BoltzTraP2 interpolated the bands from 396 irreducible k-points. The sums over the Fermi surface are at 300 K, without spin–orbit coupling. The plasma frequency is Drude's, unscreened. All electrons are taken to have one mean free path λ, which isn't calculated. Correlations that make electrons heavier are left out.", "These are the figures of the magnetic order that is given, and can change much with that order."], "caution": "The crystal's structure or ground state is in some doubt; see the notes after the results.", "structure": {"cell": {"a": 5.541, "c": 4.073}, "sites": [["La", "1a", 0, 0, 0], ["Rh", "2c", "1/3", "2/3", 0], ["Al", "3g", 0.5, 0, 0.5]], "relaxed_in": "r²SCAN", "starting_structure": "a calculated one from the Alexandria database"}, "values": {"plasma_frequency_eV": 4.31, "rms_fermi_velocity_1e5_m_per_s": 4.86, "resistivity_times_mean_free_path_1e-16_ohm_m2": 14.7, "lowest_plasma_frequency_eV": 3.4, "highest_plasma_frequency_eV": 5.72, "resistivity_times_mean_free_path_along_best_axis_1e-16_ohm_m2": 9.76, "resistivity_times_mean_free_path_along_worst_axis_1e-16_ohm_m2": 19.7, "spin_polarisation_of_current_percent": 8}, "ground_state": {"method": "r²SCAN", "program": "dft", "energy_above_hull_meV_per_atom": 82, "magnetic_order": "ferromagnetic", "kind_of_order_is_decided_in_this_method": false}, "notes_on_the_results": {"notes": ["The plasma frequency is 3.40 eV in the ab plane and 5.72 along c, with a root mean square of 4.31.", "The resistivity times λ is 19.7 × 10⁻¹⁶ Ω m² in the ab plane and 9.76 along c, with a harmonic mean of 14.7.", "The mean plasma frequency is 3.17 eV for the majority spin and 2.92 eV for the minority spin, which add in squares. In these sums the two spins have 0.36 and 0.19 states per eV and atom, with root-mean-square velocities of 4.42 and 5.60 × 10⁵ m/s. With one relaxation time, the current's spin polarisation is 8%, in favour of the majority spin.", "The remaining notes are on the crystal's structure and ground state.", "Another structure of this formula, one from Alexandria in space group Cmcm, lies 53 meV per atom below the crystal.", "The magnetic order is undecided, since a rougher run with opposed spins, which are slight within the atomic spheres, ended near or below parallel spins and wasn't followed up. DFT often gives a metal weak moments that the real one lacks, so this one's may not be real."]}, "run_times": {"this_property": ["r²SCAN single point with band energies (6 atoms, 972 k-points, bands at 84 k-points, spin-polarised): 20 s on 4 vCPUs (Intel Xeon).", "r²SCAN single point with band energies, 4 runs (6 atoms, 972 k-points, spin-polarised): from 8 s (bands at 171 k-points) to 14 s (bands at 320 k-points) on 16 vCPUs (Intel Xeon), summing to 44 s.", "BoltzTraP2, band interpolation and Boltzmann transport, 3 runs (6 atoms, 10 bands): from 12 s (396 irreducible k-points) to 20 s (84 irreducible k-points) on 4 vCPUs (Intel Xeon), summing to 45 s.", "Together these used 16 vCPU-minutes."]}}